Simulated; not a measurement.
{"formula": "Rb2TlIrO4", "space_group": "I-4m2", "property": "refractive index and optical absorption", "method": {"name": "r²SCAN by independent particles, moved to HSE06's gap, without excitons, local fields, phonons or spin–orbit coupling", "program": "dft", "known_error": "In our test on PbTe, whose gap spin–orbit coupling nearly closes, this method falsely made it a solar cell of 28% efficiency."}, "notes": ["Spin–orbit coupling, which is left out, may change the gap and this spectrum.", "The onsets share the error of HSE06's gap. In our one test on a magnet of a 4d or 5d metal HSE06's gap was about 2 eV wider than the measured one, and in 44 magnetic insulators of 3d metals it missed by 0.7 eV on average.", "Coordinates of k are in the reciprocal axes of the conventional cell.", "The remaining notes are on the crystal's structure and ground state.", "The ground state's two gaps alone don't show whether spin–orbit coupling has inverted the bands.", "With spin–orbit coupling a gap in r²SCAN is usually too narrow, unless the bands are inverted, so it needn't be nearer the real one than the gap without.", "The magnetic orders were compared without spin–orbit coupling, which is strong on Ir, and can change which is lowest.", "r²SCAN can choose the wrong magnetic order, or give one to a crystal that really has none."], "caution": "Some of these results are doubtful; see the notes after them.", "values": {"refractive_index_at_long_wavelengths": 2.26, "electronic_permittivity": 5.11, "refractive_index_at_589_nm": 2.02, "refractive_index_at_589_nm_by_polarisation": {"across c": 2.18, "along c": 1.68}, "birefringence_at_long_wavelengths": 0.459, "birefringence_at_589_nm": 0.495, "abbe_number": null, "onset_of_direct_absorption_at_1_per_μm_eV": 1.78, "onset_above_band_gap_eV": 0.52, "onset_of_direct_absorption_at_10_per_μm_eV": 1.87, "direct_absorption_at_589_nm_per_μm": 4.9, "efficiency_of_an_ideal_solar_cell_0.5_μm_thick_by_direct_absorption_percent": 10.8}, "structure": {"cell": {"a": 6.524, "c": 7.281}, "sites": [["Rb", "2a", 0, 0, 0], ["Rb", "2c", 0, 0.5, 0.25], ["Tl", "2b", 0, 0, 0.5], ["Ir", "2d", 0, 0.5, 0.75], ["O", "8h", 0.2991, 0.7991, 0.25]], "relaxed_in": "r²SCAN", "starting_structure": "a calculated one from the Alexandria database"}, "ground_state": {"method": "r²SCAN", "program": "dft", "energy_above_hull_meV_per_atom": 57, "magnetic_order": "ferromagnetic"}, "notes_on_the_results": {"notes": ["Spin–orbit coupling takes much of r²SCAN's gap, so this spectrum, which lacks it, may be far from the real one.", "Every transition is moved up by 1.15 eV, which makes the least direct gap 1.75 eV, as in HSE06. The band gap in HSE06 is 1.26 eV, and without phonons nothing is absorbed between the two.", "The transition across r²SCAN's least direct gap, at a point near k = (0, 0, 0.3), is forbidden or nearly so: its Kane energy 2|p|²/m is under 0.01 eV. The first transition at that point whose mean Kane energy is 1 eV or more lies 1.67 eV higher.", "The polarisations' onsets lie close together: their spread, from where one reaches 1 per μm to where all do, is 0.01 eV.", "Up to 9 eV, the mean ε₂, smoothed by 0.1 eV, has 5 peaks, of which the lowest in energy and the most prominent are 2.2 at 1.9 eV, 7.9 at 3.6 eV, 4.1 at 5.0 eV and 4.4 at 7.0 eV.", "Light of 589 nm lies above the direct gap, so the index there is the real part of a complex one, which we haven't tested and which can change fast with the wavelength. The mean index doesn't rise from 656 nm to 486, where it is 2.66 and 2.46, so it has no Abbe number.", "Sunlight (AM1.5G) offers 37.0 mA/cm² above the band gap of 1.26 eV, of which a film 500 nm thick on a mirror, with no reflection at its front, absorbs 12.5 by direct transitions. With only the radiative loss of a perfect absorber with that gap, a film's efficiency would be 10.8%. With so indirect a gap a real film also absorbs with a phonon's help, as silicon does, and could be far more efficient. That is as uncertain as the absorption near the edge.", "The shift exceeds the gap that it corrects, so the strength of the absorption near the edge is uncertain. Where that absorption is strong, the index is uncertain too, even at long wavelengths. In a magnet one shift for all transitions is crude, and those within an ion's own shell, which colour many such crystals, are missing. With Tl, spin–orbit coupling could lower the edge by anything from almost nothing to about 1.2 eV, and no value from this spectrum is corrected for that. If p, d or f levels of Tl and Ir form a band edge, spin–orbit coupling mixes them, which can brighten a weak or forbidden transition, though not one that parity forbids.", "HSE06 can hold up moments and open a false gap in a compound of a 4d or 5d metal that is really a metal, as many ruthenates and molybdates are.", "The remaining notes are on the crystal's structure and ground state.", "Without a U, the gap in r²SCAN of a compound with moments on an open d shell can be several times too narrow."]}, "run_times": {"this_property": ["HSE06 single point with band energies (8 atoms, 75 k-points, bands at 8 k-points, spin-polarised): 16 s on 16 vCPUs (AMD EPYC).", "r²SCAN single point with independent-particle optics (8 atoms, 256 k-points, 73 bands, k·p interpolation between the k-points, spin-polarised): 2.0 min on 4 vCPUs (Intel Xeon).", "r²SCAN single point with independent-particle optics (8 atoms, 256 k-points, 1 k-point for the optics, 17 empty bands, spin-polarised): 96 s on 4 vCPUs (Intel Xeon).", "Together these used 19 vCPU-minutes."]}}